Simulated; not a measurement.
{"formula": "VRu2Ir6", "space_group": "C2/m", "property": "optical response and colour of a metal", "method": {"name": "r²SCAN", "program": "dft", "known_error": "In our tests on 21 metals, its reflectance near 633 nm missed the measured one by 4 percentage points in the median, but by 19 to 28 in copper, TiN and AuAl₂, and in an earlier test by 38 in VN."}, "notes": ["The spectrum is that of independent particles, without local fields or spin–orbit coupling. The free electrons' damping isn't calculated, but taken as 0.1 eV. The transitions between bands are smeared by 0.1 eV, and their lifetimes, which would smooth peaks and dips, are left out.", "A reflectance is a flat surface's at normal incidence, and the colour is that of its mirror reflection in daylight. They and ε are means over polarisations. The film is free-standing and has that mean ε, and the sunlight is AM1.5G. The sphere is far smaller than the wavelength, and a value for a range is a mean over photon energy.", "The lowest plasmon is taken as the first energy at which ε₁ rises through zero with an ε₂ under 2, or under 5 if that zero is sharp."], "structure": {"cell": {"a": 11.438, "b": 3.821, "c": 6.033, "beta": 108.41}, "sites": [["V", "2a", 0, 0, 0], ["Ru", "4i", 0.4439, 0, 0.6668], ["Ir", "4i", 0.1082, 0, 0.6674], ["Ir", "4i", 0.2191, 0, 0.3304], ["Ir", "4i", 0.3389, 0, 0.0023]], "relaxed_in": "r²SCAN", "starting_structure": "a calculated one from the Alexandria database"}, "values": {"unscreened_plasma_energy_of_free_electrons_eV": 5.53, "least_unscreened_plasma_energy_over_polarisations_eV": 5.22, "polarisation_of_plasmon_and_onset": "none, as they are those of the mean ε", "lowest_plasmon_eV": null, "interband_onset_eV": null, "reflectance_percent": {"450 nm": 72, "550 nm": 73, "633 nm": 74, "650 nm": 74}, "permittivity_at_633_nm": {"ε1": -20, "ε2": 45}, "interband_ε2": {"0.5 eV": 233, "0.75 eV": 115, "1 eV": 77, "1.25 eV": 61, "1.5 eV": 55, "2 eV": 43, "3 eV": 24, "5 eV": 8.1}, "plasmonic_quality_−ε1/ε2_at_633_nm": 0.44, "colour_CIELAB": {"L*": 89, "a*": 0, "b*": 1, "C*": 1}, "sunlight_absorbed_by_an_opaque_piece_percent": 24, "daylight_through_a_10_nm_film_percent": 8, "width_of_hyperbolic_range_eV": 0.0, "absorption_of_a_small_sphere_in_water_um2_per_um3": {"400 to 700 nm": 6.8, "700 to 1350 nm": 2.1}, "mean_interband_ε2_from_800_to_2500_nm": 95}, "ground_state": {"method": "r²SCAN", "program": "dft", "energy_above_hull_meV_per_atom": 87, "magnetic_order": "none"}, "notes_on_the_results": {"notes": ["The free electrons' plasma energy is 5.53 eV (5.7 along b, 5.7 at 7° from c and 5.2 nearly perpendicular to the bc plane). The mean ε₁ first rises through zero at 9.62 eV, but with an ε₂ of 3.4 that is too damped to count as a plasmon. With such a loss a zero counts only if its width is under a fifth of its energy, and this one's width is more than that energy. The mean ε has no plasmon up to 24 eV.", "The mean ε₂ of the transitions between bands is already over 1 at 0.3 eV, the lowest energy that is looked at, so no onset is given.", "At 633 nm, depending on the polarisation, the reflectance runs from 72 to 74%, a contrast of 2 points.", "The absorption of a small sphere of it in water has no strong, clear peak between 0.5 and 5 eV, but rises to 40 μm² per μm³ by 5 eV. The sphere's plasmon needs ε₁ near −3.5 and a small ε₂."]}, "run_times": {"this_property": ["r²SCAN single point with independent-particle optics (9 atoms, 525 k-points, 160 bands, k·p interpolation between the k-points): 7.2 min on 4 vCPUs (Intel Xeon)."]}}